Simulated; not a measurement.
{"formula": "CeYGeCl2", "space_group": "P3m1", "property": "refractive index and optical absorption", "method": {"name": "r²SCAN+rVV10 by independent particles, moved to HSE06's gap, without excitons, local fields, phonons or spin–orbit coupling", "program": "dft"}, "notes": ["The remaining notes are on the crystal's structure and ground state.", "r²SCAN leaves the 4f electron of trivalent Ce at the Fermi level, which can make an insulator a metal. A partly filled 4f shell has several states in r²SCAN, and a calculation can end in one that is up to 0.1 eV per atom above the lowest.", "Beside the open 4f shell of trivalent Ce, Eu or Yb, the gap in r²SCAN+rVV10 usually opens at the 4f levels, and was 4 to 8 times too narrow in our tests on five oxides.", "r²SCAN+rVV10 can choose the wrong magnetic order, or give one to a crystal that really has none."], "caution": "Some of these results are doubtful; see the notes after them.", "values": {"refractive_index_at_589_nm": null, "onset_of_direct_absorption_at_1_per_μm_eV": null}, "structure": {"cell": {"a": 4.193, "c": 9.079}, "sites": [["Ce", "1a", 0, 0, 0], ["Y", "1b", "1/3", "2/3", 0.3641], ["Ge", "1c", "2/3", "1/3", 0.1882], ["Cl", "1a", 0, 0, 0.5267], ["Cl", "1b", "1/3", "2/3", 0.823]], "relaxed_in": "r²SCAN+rVV10", "starting_structure": "a calculated one from the Open Quantum Materials Database"}, "ground_state": {"method": "r²SCAN+rVV10", "program": "dft", "energy_above_hull_meV_per_atom": 18, "magnetic_order": "antiferromagnetic", "kind_of_order_is_decided_in_this_method": false}, "notes_on_the_results": {"notes": ["The unshifted direct gap is under 0.15 eV. The dipoles grow as one over that gap, and a shift doesn't shrink them, so the absorption near the edge can be far too high. So none of the figures in these notes is given as a value.", "Optical spectrum by independent particles, in the DFT code with r²SCAN+rVV10, without excitons, local fields, phonons or spin–orbit coupling. Every transition is moved up by 0.45 eV, which makes the least direct gap 0.57 eV, as in HSE06. The band gap in HSE06 is 0.54 eV, and without phonons nothing is absorbed between the two.", "The transition across r²SCAN+rVV10's least direct gap is weak: its Kane energy 2|p|²/m is 0.01 eV, as a mean over polarisations (0.02 across c and 0.00 along c). The first one at that point whose mean Kane energy is 1 eV or more lies 0.61 eV higher.", "Averaged over polarisations, absorption reaches 1 per μm (10⁴ cm⁻¹) at 0.64 eV, which is 0.11 eV above the band gap of 0.54 eV, and 10 per μm at 1.25 eV. At 589 nm (2.10 eV) it is 26 per μm.", "Some polarisation reaches 1 per μm at 0.61 eV, and at 1.68 eV all of them do, a spread of 1.06 eV. By axis, it is first reached at 0.63 eV across c and 1.68 eV along c. In between, the strongest absorption falls back to 1.8 per μm, at 1.11 eV.", "Up to 8 eV, the mean ε₂, smoothed by 0.1 eV, has peaks of 11 at 1.5 eV, 6.6 at 5.2 eV and 6.3 at 7.2 eV.", "With the ions held, the mean permittivity is 10.23 in the static limit, for a long-wave index of 3.20 and a birefringence of 0.726. At 589 nm the mean refractive index is 2.49 (2.25 across c and 3.12 along c), with a birefringence of 0.875. That photon's energy lies above the direct gap, so the index there is the real part of a complex one, and can change fast with the wavelength. The mean index doesn't rise from 656 nm to 486, where it is 2.93 and 2.25, so it has no Abbe number.", "Sunlight (AM1.5G) offers 65.5 mA/cm² above the band gap of 0.54 eV, of which a film 500 nm thick on a mirror, with no reflection at its front, absorbs 58.7. With only the radiative loss of a perfect absorber with that gap, the film's efficiency would be 14.7%.", "The shift exceeds the gap that it corrects, so the strength of the absorption near the edge is uncertain. In a magnet one shift for all transitions is crude, and those within an ion's own shell, which colour many such crystals, are missing. Local fields would lower the index and the absorption most for light polarised perpendicular to its layers. r²SCAN+rVV10 misplaces the f levels of Ce, so the transitions from or to them are unreliable.", "The order of its spins splits polarisations that the given structure makes alike, so the spread of the onsets is unsure, and the birefringence may owe something to that order.", "The remaining notes are on the crystal's structure and ground state.", "One compound that might be among its lowest competing phases, CeY₄Ge₄ (structure by analogy, space group P2_12_12_1, with 36 atoms in its primitive cell), went uncalculated, so the energy above the hull may be too low.", "The magnetic order is undecided, since the lowest states are too close to rank with confidence."], "on_the_method": {"known_error": "Our tests don't cover a spectrum that fails its checks."}}, "run_times": {"this_property": ["HSE06 single point with band energies, 2 runs (20 atoms, 18 k-points, bands at 5 k-points, spin-polarised): 12 to 16 min each on 16 vCPUs.", "HSE06 single point with band energies (20 atoms, 18 k-points, bands at 5 k-points, spin-polarised): 6.9 min on 32 vCPUs (AMD EPYC).", "PBEsol+U single point, with its SCF unconverged (20 atoms, 6 k-points, spin-polarised): 8.8 min on 4 vCPUs (Intel Xeon).", "PBEsol+U single point, 2 runs (20 atoms, 6 k-points, spin-polarised): 49 to 57 s each on 4 vCPUs (Intel Xeon).", "PBEsol+U search for the lowest filling of the orbitals (20 atoms, 6 k-points, spin-polarised, light settings): 2.4 min on 4 vCPUs (Intel Xeon).", "r²SCAN+rVV10 single point with independent-particle optics, 2 runs (20 atoms, 216 k-points, spin-polarised): 18 min (1 k-point for the optics, 94 empty bands) and 4.9 h (167 empty bands, k·p interpolation between the k-points) on 16 vCPUs (Intel Xeon).", "Together these used 95 vCPU-hours."]}}